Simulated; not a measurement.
{"formula": "Sr2MgCu3Ga4", "space_group": "P-4m2", "property": "plasma frequency and Fermi velocity", "method": {"name": "r²SCAN", "program": "The DFT code and BoltzTraP2 26.3.1", "known_error": "In our tests on 28 metals, its plasma frequencies missed the measured ones by 13% in the median and were mostly too high, most of all in the magnets Fe and FeSn, at 1.7 and 2.6 times the measured."}, "notes": ["BoltzTraP2 interpolated the bands from 654 irreducible k-points. The sums over the Fermi surface are at 300 K, without spin–orbit coupling. The plasma frequency is Drude's, unscreened. All electrons are taken to have one mean free path λ, which isn't calculated. Correlations that make electrons heavier are left out."], "structure": {"cell": {"a": 4.279, "c": 10.844}, "sites": [["Sr", "2g", 0, 0.5, 0.2608], ["Mg", "1a", 0, 0, 0], ["Cu", "1b", 0.5, 0.5, 0], ["Cu", "2g", 0, 0.5, 0.6213], ["Ga", "1c", 0.5, 0.5, 0.5], ["Ga", "1d", 0, 0, 0.5], ["Ga", "2g", 0, 0.5, 0.8529]], "relaxed_in": "r²SCAN", "starting_structure": "a calculated one from the Alexandria database"}, "values": {"plasma_frequency_eV": 5.46, "rms_fermi_velocity_1e5_m_per_s": 6.62, "resistivity_times_mean_free_path_1e-16_ohm_m2": 11.4, "lowest_plasma_frequency_eV": 4.41, "highest_plasma_frequency_eV": 5.92, "resistivity_times_mean_free_path_along_best_axis_1e-16_ohm_m2": 9.35, "resistivity_times_mean_free_path_along_worst_axis_1e-16_ohm_m2": 19.9}, "ground_state": {"method": "r²SCAN", "program": "dft", "energy_above_hull_meV_per_atom": 103, "magnetic_order": "none"}, "notes_on_the_results": {"notes": ["The plasma frequency is 5.92 eV in the ab plane and 4.41 along c, with a root mean square of 5.46. On their own k-mesh, these sums have 0.52 states per eV and atom at the Fermi level.", "The resistivity times λ is 9.35 × 10⁻¹⁶ Ω m² in the ab plane and 19.9 along c, with a harmonic mean of 11.4."]}, "run_times": {"this_property": ["r²SCAN single point with band energies (10 atoms, 256 k-points, bands at 50 k-points): 45 s on 4 vCPUs (Intel Xeon).", "r²SCAN single point with band energies, 6 runs (10 atoms, 256 k-points): from 17 s (bands at 105 k-points) to 58 s (bands at 320 k-points) on 16 vCPUs (Intel Xeon), summing to 4.2 min.", "BoltzTraP2, band interpolation and Boltzmann transport, 4 runs (10 atoms, 7 bands): from 6 s (252 irreducible k-points) to 10 s (654 irreducible k-points) on 4 vCPUs (AMD EPYC), summing to 30 s.", "Together these used 73 vCPU-minutes."]}}